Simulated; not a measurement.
{"formula": "Y4BiAs2", "space_group": "Cmcm", "property": "orbital make-up of the electronic states", "method": {"name": "r²SCAN+rVV10, with Löwdin's projections of the states", "program": "our DFT code", "known_error": "In our tests on 61 crystals, our DFT code and VASP agreed within 0.05 eV on a centre and 1 point on a share nine times in ten, but another choice of orbitals often changes a share by 10 to 60% of itself, and typically moves a centre by 0.1 eV, or by 0.3 for an early metal's d and 0.7 for a metal's p."}, "notes": ["Our DFT code projects the states on free atoms' orbitals, made orthogonal by Löwdin's method, and our own script averages over energy, so counts and shares are approximate.", "A shell's centre is the mean energy of the middle 80% of its filled states, over all its element's atoms, and its marks are the means around their 10% and 90% points. Its count includes its share of the bonds, so a formally empty shell has one too.", "Energies are from the Fermi level, and states are counted down to −17 eV. A shell may have gaps between its marks, so its centre is a mean and needn't be a level. Weight in a distant band can pull a mark far out, and the centre too.", "Densities of states are of both spins, and are converged to about 5%, except beside narrow peaks and in dips. Those at the Fermi level are averaged over about 0.1 eV, so beside a steep edge they take in its tail.", "The rest of the states lies in shells that aren't named, such as most elements' outer s, or in no orbital, as between the atoms. Most metals' empty p shells aren't projected on, so their neighbours' counts and shares take in part of that weight.", "The d shell of Y is wide enough to take in part of the neighbours' states, so its weight in the filled states and at the Fermi level can be too high.", "These states are calculated without spin–orbit coupling, which would split Bi 6p."], "caution": "The crystal's structure or ground state is in some doubt; see the notes after the results.", "structure": {"cell": {"a": 4.172, "b": 13.447, "c": 13.728}, "sites": [["Y", "4a", 0, 0, 0], ["Y", "4c", 0, 0.4362, 0.25], ["Y", "8f", 0, 0.2642, 0.6188], ["Bi", "4c", 0, 0.1081, 0.25], ["As", "8f", 0, 0.3662, 0.0581]], "relaxed_in": "r²SCAN+rVV10", "starting_structure": "a calculated one from the Alexandria database"}, "values": {"filled_shells": {"Y 4d": {"electrons_per_atom": 2.0, "centre_eV": null, "lower_mark_eV": null, "upper_mark_eV": -0.3}, "Bi 6s": {"electrons_per_atom": 1.6, "centre_eV": -11.24, "lower_mark_eV": -11.6, "upper_mark_eV": -10.7}, "Bi 6p": {"electrons_per_atom": 3.9, "centre_eV": -2.78, "lower_mark_eV": -4.2, "upper_mark_eV": -1.8}, "As 4s": {"electrons_per_atom": 1.5, "centre_eV": -11.2, "lower_mark_eV": -11.6, "upper_mark_eV": -10.7}, "As 4p": {"electrons_per_atom": 3.9, "centre_eV": -3.19, "lower_mark_eV": -4.4, "upper_mark_eV": -2.2}}, "states_at_the_fermi_level_per_eV_per_atom": 0.51, "mean_states_per_eV_per_atom_in_ranges_from_the_fermi_level": {"−1.5 to 0 eV": 0.32, "−0.3 to 0 eV": 0.53, "0 to 0.3 eV": 0.56, "0 to 1.5 eV": 0.57}, "shares_at_the_fermi_level_percent": {"Y 4d": 85, "As 4p": 4, "Bi 6p": 2, "the rest": 8}, "states_at_the_fermi_level_per_eV_per_atom_of_its_element": {"Y 4d": 0.76, "Bi 6s": 0.004, "Bi 6p": 0.083, "As 4s": 0.004, "As 4p": 0.063}}, "ground_state": {"method": "r²SCAN+rVV10", "program": "our DFT code", "energy_above_hull_meV_per_atom": 27, "magnetic_order": "ferromagnetic", "kind_of_order_is_decided_in_this_method": false}, "notes_on_the_results": {"notes": ["Part of Y 4d lies far down, among the s bands, which pull its lower mark down to −7.7 eV, and can pull its centre too, which comes out at −2.38 eV, so neither is given as a value.", "Within 1.5 eV of the Fermi level the density of states, per eV and atom and averaged over about 0.1 eV, is highest (0.74) at the upper end of that range. Within 1.5 eV of the Fermi level it is lowest (0.035) at −1.00 eV.", "The remaining notes are on the crystal's structure and ground state.", "The magnetic order is undecided, since a rougher run with opposed spins, which are slight within the atomic spheres, ended near or below parallel spins and wasn't followed up. DFT often gives a metal weak moments that the real one lacks, so this one's may not be real."]}, "run_times": {"this_property": ["Our DFT code, r²SCAN+rVV10 single point with density of states (14 atoms, 243 k-points, 1,445-point k-mesh for the density of states, spin-polarised): 3.4 min on 16 vCPUs (AMD EPYC)."]}}